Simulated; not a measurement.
{"formula": "La12YAl3", "space_group": "P4/mmm", "property": "plasma frequency and Fermi velocity", "method": {"name": "r²SCAN", "program": "The DFT code and BoltzTraP2 26.3.1", "known_error": "In our tests on 28 metals, its plasma frequencies missed the measured ones by 13% in the median and were mostly too high, most of all in the magnets Fe and FeSn, at 1.7 and 2.6 times the measured."}, "notes": ["BoltzTraP2 interpolated the bands from 735 irreducible k-points. The sums over the Fermi surface are at 300 K, without spin–orbit coupling. The plasma frequency is Drude's, unscreened. All electrons are taken to have one mean free path λ, which isn't calculated. Correlations that make electrons heavier are left out."], "values": {"plasma_frequency_eV": 2.82, "rms_fermi_velocity_1e5_m_per_s": 2.82, "resistivity_times_mean_free_path_1e-16_ohm_m2": 19.2, "lowest_plasma_frequency_eV": 2.51, "highest_plasma_frequency_eV": 2.96, "resistivity_times_mean_free_path_along_best_axis_1e-16_ohm_m2": 17.5, "resistivity_times_mean_free_path_along_worst_axis_1e-16_ohm_m2": 23.7}, "structure": {"cell": {"a": 5.021, "c": 20.517}, "sites": [["La", "1a", 0, 0, 0], ["La", "1b", 0, 0, 0.5], ["La", "2g", 0, 0, 0.2583], ["La", "4i", 0, 0.5, 0.136], ["La", "4i", 0, 0.5, 0.3786], ["Y", "1c", 0.5, 0.5, 0], ["Al", "1d", 0.5, 0.5, 0.5], ["Al", "2h", 0.5, 0.5, 0.2578]], "relaxed_in": "r²SCAN", "starting_structure": "a calculated one from the Alexandria database"}, "ground_state": {"method": "r²SCAN", "program": "dft", "energy_above_hull_meV_per_atom": 50, "magnetic_order": "none"}, "notes_on_the_results": {"notes": ["The plasma frequency is 2.96 eV in the ab plane and 2.51 along c, with a root mean square of 2.82. On their own k-mesh, these sums have 1.23 states per eV and atom at the Fermi level.", "The resistivity times λ is 17.5 × 10⁻¹⁶ Ω m² in the ab plane and 23.7 along c, with a harmonic mean of 19.2."]}, "run_times": {"this_property": ["r²SCAN single point with band energies, 9 runs (16 atoms, 98 k-points): from 17 s (bands at 30 k-points) to 87 s (bands at 320 k-points) on 16 vCPUs (AMD EPYC), summing to 8.3 min.", "BoltzTraP2, band interpolation and Boltzmann transport, 5 runs (16 atoms): from 4 s (14 bands, 30 irreducible k-points) to 10 s (17 bands, 735 irreducible k-points) on 4 vCPUs (AMD EPYC), summing to 28 s.", "Together these used 2.2 vCPU-hours."]}}